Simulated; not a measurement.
{"formula": "La2PdPt3Ga2", "space_group": "P3m1", "property": "optical response and colour of a metal", "method": {"name": "r²SCAN", "program": "dft", "known_error": "In our tests on 21 metals, its reflectance near 633 nm missed the measured one by 4 percentage points in the median, but by 19 to 28 in copper, TiN and AuAl₂, and in an earlier test by 38 in VN."}, "notes": ["The spectrum is that of independent particles, without local fields or spin–orbit coupling. The free electrons' damping isn't calculated, but taken as 0.1 eV. The transitions between bands are smeared by 0.1 eV, and their lifetimes, which would smooth peaks and dips, are left out.", "A reflectance is a flat surface's at normal incidence, and the colour is that of its mirror reflection in daylight. They and ε are means over polarisations. The film is free-standing and has that mean ε, and the sunlight is AM1.5G. The sphere is far smaller than the wavelength, and a value for a range is a mean over photon energy. The dip is the lowest clear local minimum from 390 to 750 nm, and its place is only rough.", "r²SCAN misplaces the f levels of La, so the transitions from or to them are unreliable.", "The lowest plasmon is taken as the first energy at which ε₁ rises through zero with an ε₂ under 2, or under 5 if that zero is sharp. The strongest peak of energy loss can lie far higher. Over 8 eV ε₁ often grazes zero, so the plasmon can be many eV wide, and another zero could have counted. Its energy hasn't been tested against measurement."], "structure": {"cell": {"a": 4.403, "c": 9.871}, "sites": [["La", "1a", 0, 0, 0], ["La", "1b", "1/3", "2/3", 0.4946], ["Pd", "1a", 0, 0, 0.6801], ["Pt", "1a", 0, 0, 0.3221], ["Pt", "1b", "1/3", "2/3", 0.182], ["Pt", "1b", "1/3", "2/3", 0.8079], ["Ga", "1c", "2/3", "1/3", 0.248], ["Ga", "1c", "2/3", "1/3", 0.7549]], "relaxed_in": "r²SCAN", "starting_structure": "a calculated one from the Open Quantum Materials Database"}, "values": {"unscreened_plasma_energy_of_free_electrons_eV": 4.65, "least_unscreened_plasma_energy_over_polarisations_eV": 3.66, "polarisation_of_plasmon_and_onset": "across c", "lowest_plasmon_eV": 12.23, "interband_onset_eV": null, "reflectance_percent": {"450 nm": 44, "550 nm": 41, "633 nm": 50, "650 nm": 53}, "permittivity_at_633_nm": {"ε1": -2.6, "ε2": 9.0}, "dip_in_reflectance": {"wavelength_nm": 570, "reflectance_percent": 40}, "interband_ε2": {"0.5 eV": 95, "0.75 eV": 49, "1 eV": 32, "1.25 eV": 20, "1.5 eV": 12, "2 eV": 8.5, "3 eV": 11, "5 eV": 7.6}, "plasmonic_quality_−ε1/ε2_at_633_nm": 0.29, "colour_CIELAB": {"L*": 71, "a*": 5, "b*": -1, "C*": 5}, "sunlight_absorbed_by_an_opaque_piece_percent": 40, "daylight_through_a_10_nm_film_percent": 40, "width_of_hyperbolic_range_eV": 0.0, "absorption_of_a_small_sphere_in_water_um2_per_um3": {"400 to 700 nm": 20, "700 to 1350 nm": 6.5}, "mean_interband_ε2_from_800_to_2500_nm": 37}, "ground_state": {"method": "r²SCAN", "program": "dft", "energy_above_hull_meV_per_atom": 39, "magnetic_order": "none"}, "notes_on_the_results": {"notes": ["The free electrons' plasma energy is 4.65 eV (5.1 across c and 3.7 along c). The plasmon is given for light polarised across c, where the crystal conducts best. That polarisation's ε₁ first rises through zero at 2.18 eV, but with an ε₂ of 9.7 that is too damped to count as a plasmon. The lowest zero that is sharp, or has little loss, is the plasmon at 12.23 eV.", "Up to 8 eV, the mean ε₂ of the transitions between bands has a local peak of 12 at 3.3 eV. For light polarised across c, the ε₂ of the transitions between bands is already over 1 at 0.3 eV, the lowest energy that is looked at, so no onset is given. A clear window, in which it stays under 1 just above the plasmon, is looked for only where the plasmon lies under 5 eV.", "At 633 nm, by axis, ε is −4.8 + 8.2i across c and 2.0 + 10i along c. Depending on the polarisation, it reflects 55% across c and 40% along c, a contrast of 15 points.", "Between 0.5 and 5 eV, a small sphere of it in water absorbs with its most prominent peak at 2.02 eV, where its cross-section for each volume is 23 μm² per μm³ and ε is −3.3 + 8.3i for the polarisation that absorbs most. By 5 eV that cross-section has risen further, to 63. The sphere's plasmon needs ε₁ near −3.5 and a small ε₂.", "From 2.65 eV to 3.93 eV, ε₁ is negative for one polarisation and positive for another, and that is the widest of several such stretches. But to count as hyperbolic it has to be larger in size than ε₂ in both, and no such range is 0.05 eV wide. Within that stretch it comes nearest at 2.84 eV, where ε is −1.9 + 12i across c and 7.2 + 9.8i along c."]}, "run_times": {"this_property": ["r²SCAN single point with independent-particle optics (8 atoms, 450 k-points, 154 bands, k·p interpolation between the k-points): 3.0 min on 4 vCPUs (Intel Xeon)."]}}